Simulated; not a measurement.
{"formula": "Ti3FeNi2", "space_group": "P4/mmm", "property": "Bader charges", "method": {"name": "r²SCAN, with Bader's analysis of the density", "program": "our DFT code", "known_error": "In our tests on over 100 crystals, our DFT code's and VASP's mean charges of an element differed by 0.01 e in the median, and by about 0.3 e at most, in perchlorates, where our DFT code's match a calculation with all the electrons."}, "notes": ["A Bader charge is not an oxidation state: in a salt it's usually smaller, and in an alloy it also counts how the atoms share the space.", "Our own script averages the atoms' charges, and gives any maximum of the density on a bond between two like atoms of a non-metal or metalloid to those atoms.", "Electrons between the atoms, as in an electride, count as an atom's unless the density has a maximum there.", "The remaining notes are on the crystal's structure and ground state.", "r²SCAN puts the magnetic metals Cr, Fe and Co too low in energy beside many of their compounds, so one that has been made can seem unstable, most of all where that element is among its competing phases.", "r²SCAN can give a metal moments that are too large, or that the real one lacks, and can choose the wrong order."], "structure": {"cell": {"a": 2.944, "c": 9.217}, "sites": [["Ti", "1a", 0, 0, 0], ["Ti", "2g", 0, 0, 0.3396], ["Fe", "1d", 0.5, 0.5, 0.5], ["Ni", "2h", 0.5, 0.5, 0.1817]], "relaxed_in": "r²SCAN", "starting_structure": "a calculated one from the Alexandria database"}, "values": {"mean_charges_e": {"Ti": 1.28, "Fe": -1.24, "Ni": -1.3}, "mean_basin_volumes_Å3": {"Ti": 10.1, "Fe": 16.0, "Ni": 16.8}}, "ground_state": {"method": "r²SCAN", "program": "our DFT code", "energy_above_hull_meV_per_atom": 39, "magnetic_order": "ferrimagnetic"}, "run_times": {"this_property": ["Our DFT code, r²SCAN single point with Bader charges (6 atoms, 1,152 k-points, spin-polarised): 90 s on 4 vCPUs (AMD EPYC)."]}}